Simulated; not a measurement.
{"formula": "C32H28N4NiO8", "space_group": "P-1", "property": "one free layer's structure and bands, and the energy to peel it off the crystal", "method": {"name": "r²SCAN+rVV10, with HSE06 for the gap that is marked so", "program": "dft", "known_error": "Layers with moments or a Hubbard U are all but untested against measurement, and in our tests of r²SCAN+rVV10 on others its exfoliation energies lay within the wide scatter of measurements for three crystals and 35% under the one measurement for a fourth, the gaps of 11 monolayers were on average a fifth narrower than tunnelling spectra give on a substrate (which itself narrows them), and the ionisation energies of three dichalcogenides were within 0.15 eV of the usual values on a substrate, so that with the narrow gaps their affinities came out 0.4 to 0.6 eV too large, while wide-gap BN's ionisation energy was 1.5 eV too small. Those tests were all without HSE06."}, "notes": ["Energies are for each Å² that the layer has in the crystal.", "The layers touch through hydrogen atoms and may be held by hydrogen bonds, which hold none of the crystals in our tests.", "Here k is in the reciprocal vectors of the layer's cell.", "The layer's values leave out spin–orbit coupling.", "The free layer keeps the order of spins that it has within the crystal, and no other was tried.", "The shortest contact between the crystal's layers is H–O.", "The layer was relaxed with about 14 Å of vacuum between its images, keeping its symmetry, and wasn't tested for distortions or unstable vibrations.", "The space group and the ground state are the bulk crystal's, as are the sizes of the errors in the later notes, though their warnings about the method hold for the layer too.", "The remaining notes are on the crystal's structure and ground state.", "Without a U, the gap in r²SCAN+rVV10 of a compound with moments on an open d shell can be several times too narrow.", "r²SCAN+rVV10 can choose the wrong magnetic order, or give one to a crystal that really has none."], "caution": "Some of these results are doubtful; see the notes after them.", "structure": {"free_layer": {"layer_group_in_its_standard_setting": "p-1", "cell": {"a": 11.383, "b": 17.558, "gamma": 92.19}, "columns": ["element", "x", "y", "height_Å", "moment_within_its_sphere_μB"], "atoms": [["N", 0.85, 0.2595, -2.005, 0.0], ["N", 0.5288, 0.1028, -0.988, 0.04], ["N", 0.4712, 0.8972, 0.988, 0.04], ["N", 0.15, 0.7405, 2.005, 0.0], ["H", 0.7671, 0.2329, -3.772, 0.0], ["H", 0.8229, 0.1537, -2.912, 0.0], ["H", 0.5068, 0.9663, -2.54, 0.0], ["H", 0.5988, 0.3047, -2.375, 0.0], ["H", 0.8323, 0.4826, -2.009, 0.0], ["H", 0.3998, 0.9273, -1.758, 0.0], ["H", 0.6883, 0.0725, -1.748, 0.0], ["H", 0.0532, 0.9074, -1.74, 0.0], ["H", 0.8417, 0.9276, -1.195, 0.0], ["H", 0.4094, 0.274, -1.173, 0.0], ["H", 0.8699, 0.614, -1.12, 0.0], ["H", 0.8795, 0.2407, -1.119, 0.0], ["H", 0.0248, 0.2986, -0.399, 0.0], ["H", 0.3736, 0.142, -0.275, 0.0], ["H", 0.6264, 0.858, 0.275, 0.0], ["H", 0.9752, 0.7014, 0.399, 0.0], ["H", 0.1205, 0.7593, 1.119, 0.0], ["H", 0.1301, 0.386, 1.12, 0.0], ["H", 0.5906, 0.726, 1.173, 0.0], ["H", 0.1583, 0.0724, 1.195, 0.0], ["H", 0.9468, 0.0926, 1.74, 0.0], ["H", 0.3117, 0.9275, 1.748, 0.0], ["H", 0.6002, 0.0727, 1.758, 0.0], ["H", 0.1677, 0.5174, 2.009, 0.0], ["H", 0.4012, 0.6953, 2.375, 0.0], ["H", 0.4932, 0.0337, 2.54, 0.0], ["H", 0.1771, 0.8463, 2.912, 0.0], ["H", 0.2329, 0.7671, 3.772, 0.0], ["Ni", 0.5, 0.0, 0.0, 1.66], ["C", 0.7769, 0.2067, -2.793, 0.0], ["C", 0.8487, 0.336, -2.233, 0.0], ["C", 0.6587, 0.1908, -2.153, 0.0], ["C", 0.5783, 0.2481, -1.988, 0.0], ["C", 0.629, 0.1191, -1.649, 0.0], ["C", 0.4739, 0.2311, -1.321, 0.0], ["C", 0.8971, 0.4625, -1.312, 0.0], ["C", 0.9187, 0.3858, -1.29, 0.0], ["C", 0.0287, 0.9476, -0.978, 0.0], ["C", 0.4526, 0.1581, -0.824, 0.0], ["C", 0.9117, 0.9589, -0.676, 0.0], ["C", 0.2449, 0.9754, -0.636, 0.0], ["C", 0.9573, 0.514, -0.451, 0.0], ["C", 0.9356, 0.5928, -0.445, 0.0], ["C", 0.0041, 0.3583, -0.4, 0.0], ["C", 0.1182, 0.9886, -0.305, 0.0], ["C", 0.8818, 0.0114, 0.305, 0.0], ["C", 0.9959, 0.6417, 0.4, 0.0], ["C", 0.0644, 0.4072, 0.445, 0.0], ["C", 0.0427, 0.486, 0.451, 0.0], ["C", 0.7551, 0.0246, 0.636, 0.0], ["C", 0.0883, 0.0411, 0.676, 0.0], ["C", 0.5474, 0.8419, 0.824, 0.0], ["C", 0.9713, 0.0524, 0.978, 0.0], ["C", 0.0813, 0.6142, 1.29, 0.0], ["C", 0.1029, 0.5375, 1.312, 0.0], ["C", 0.5261, 0.7689, 1.321, 0.0], ["C", 0.371, 0.8809, 1.649, 0.0], ["C", 0.4217, 0.7519, 1.988, 0.0], ["C", 0.3413, 0.8092, 2.153, 0.0], ["C", 0.1513, 0.664, 2.233, 0.0], ["C", 0.2231, 0.7933, 2.793, 0.0], ["O", 0.7933, 0.3626, -3.161, 0.0], ["O", 0.4889, 0.9362, -1.759, 0.02], ["O", 0.2662, 0.925, -1.482, 0.0], ["O", 0.3218, 0.016, -0.01, 0.04], ["O", 0.6782, 0.984, 0.01, 0.04], ["O", 0.7338, 0.075, 1.482, 0.0], ["O", 0.5111, 0.0638, 1.759, 0.02], ["O", 0.2067, 0.6374, 3.161, 0.0]], "relaxed_in": "r²SCAN+rVV10"}, "bulk_crystal": {"cell": {"a": 7.457, "b": 10.567, "c": 10.661, "alpha": 61.64, "beta": 88.8, "gamma": 74.69}, "sites": [["N", "2i", 0.0626, 0.697, 0.6409], ["N", "2i", 0.1126, 0.1697, 0.8667], ["H", "2i", 0.0817, 0.3781, 0.4606], ["H", "2i", 0.0641, 0.7163, 0.7264], ["H", "2i", 0.139, 0.664, 0.2084], ["H", "2i", 0.0755, 0.9441, 0.6506], ["H", "2i", 0.1561, 0.3977, 0.2953], ["H", "2i", 0.1711, 0.8852, 0.2617], ["H", "2i", 0.1807, 0.4695, 0.0111], ["H", "2i", 0.1244, 0.0632, 0.1654], ["H", "2i", 0.2525, 0.1105, 0.6471], ["H", "2i", 0.3545, 0.4822, 0.6834], ["H", "2i", 0.3742, 0.0175, 0.9306], ["H", "2i", 0.4587, 0.2504, 0.0729], ["H", "2i", 0.4713, 0.7922, 0.4185], ["H", "2i", 0.4574, 0.7882, 0.1839], ["Ni", "1a", 0, 0, 0], ["C", "2i", 0.0332, 0.4086, 0.351], ["C", "2i", 0.0118, 0.3138, 0.7936], ["C", "2i", 0.0913, 0.431, 0.7252], ["C", "2i", 0.1588, 0.7574, 0.5307], ["C", "2i", 0.1773, 0.7543, 0.9336], ["C", "2i", 0.2036, 0.9464, 0.6012], ["C", "2i", 0.2649, 0.8562, 0.5355], ["C", "2i", 0.2856, 0.3947, 0.7325], ["C", "2i", 0.2995, 0.1359, 0.8717], ["C", "2i", 0.3023, 0.0396, 0.5989], ["C", "2i", 0.3207, 0.4825, 0.0063], ["C", "2i", 0.3442, 0.6233, 0.9654], ["C", "2i", 0.3911, 0.245, 0.806], ["C", "2i", 0.4258, 0.8608, 0.4696], ["C", "2i", 0.4684, 0.0459, 0.5329], ["C", "2i", 0.4757, 0.3599, 0.0409], ["O", "2i", 0.0247, 0.7616, 0.8775], ["O", "2i", 0.1804, 0.9664, 0.1668], ["O", "2i", 0.1626, 0.731, 0.4285], ["O", "2i", 0.2023, 0.8481, 0.9681]], "relaxed_in": "r²SCAN+rVV10", "starting_structure": "a measured one from the Crystallography Open Database"}}, "values": {"exfoliation_energy_meV_per_Å2": null, "layer_band_gap_eV": null, "layer_spacing_in_the_crystal_Å": 3.12, "shortest_contact_between_layers_Å": 1.88}, "ground_state": {"method": "r²SCAN+rVV10", "program": "dft", "energy_above_hull_meV_per_atom": 162, "magnetic_order": "ferromagnetic", "kind_of_order_is_decided_in_this_method": false}, "notes_on_the_results": {"notes": ["The state of the free layer is in doubt, since its cell was still changing at our limit on its steps. So the relaxed layer's figures are unreliable, and none is given as a value. Its structure is given as its runs left it.", "The layer changes its shape when it's freed, with atoms moving by up to 2.3 Å.", "The layer's gap comes out indirect, with its valence top at k = (0.5, 0) and its conduction bottom at k = (0.5, −0.5), but by under 0.1 eV, too little for the method to settle.", "In HSE06, by the DFT code, at the same positions and without spin–orbit coupling, the layer's gap is 3.74 eV. The crystal's gap in HSE06 is 3.60 eV.", "The remaining notes are on the crystal's structure and ground state.", "The magnetic order is undecided, since the lowest states are too close to rank with confidence. The spins lie 7.5 Å or more apart and hardly couple, so they would be paramagnetic at all but the lowest temperatures."]}, "run_times": {"this_property": ["r²SCAN+rVV10 single point, 11 runs (73 atoms, spin-polarised): from 33 s to 1.8 min (both of those: 36 k-points) on 16 vCPUs, summing to 9.9 min.", "r²SCAN+rVV10 relaxation in a fixed cell, 14 runs (73 atoms, spin-polarised): from 98 s (36 k-points, 12 steps) to 6.7 min (4 k-points, cell with vacuum, 15 steps) on 16 vCPUs (AMD EPYC), summing to 49 min.", "r²SCAN+rVV10 single point with band energies, 2 runs (73 atoms, 4 k-points, spin-polarised, cell with vacuum): 3.9 min (bands at 43 k-points) and 4.0 min (bands at 40 k-points) on 16 vCPUs (AMD EPYC).", "HSE06 single point with band energies, 2 runs (73 atoms, spin-polarised): 59 s (12 k-points, bands at 2 k-points) and 1.7 min (2 k-points, bands at 1 k-point, cell with vacuum) on 32 vCPUs (AMD EPYC).", "Together these used 19 vCPU-hours."]}}